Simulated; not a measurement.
{"step": "Al(acac)(CH3)* → Al(CH3)* + acac*", "abbreviations": {"acac": "acetylacetonate, C5H7O2"}, "face": "RuAl(100)", "about": "Part of a network of reactions for the thermal atomic layer deposition of RuAl on itself. The slab was cut from the crystal at rev-vdW-DF2's lattice (a = 2.993 Å), and is 8.8 Å thick, with its lowest 57% of atoms held and Al outermost. In rev-vdW-DF2 it had the lowest surface energy of 8 endings of 5 low-index faces that aren't polar, each in its smallest cell, at chemical potentials midway between those of the film's equilibria with its two neighbouring solids. In rev-vdW-DF2's tests of this slab with Cl, CO and an adatom, a finer k-mesh than the energies' moved an energy of adsorption by up to 0.02 eV (0.9%), a wider cell (where the site was the same) by 0.02 eV (0.9%), and more held layers by 0.02 eV (1.2%), where the percentages are of those energies' mean size.", "method": "Plane-wave PAW DFT in our DFT code. rev-vdW-DF2 made the structures and vibrations, from starts that learned potentials proposed, and r²SCAN+rVV10, optB88-vdW and RPBE are single points on those structures. optB88-vdW is close kin to rev-vdW-DF2, so their agreement shows little, and RPBE has no dispersion, so it binds large fragments too weakly. A star marks what is adsorbed. Each fragment is alone in its cell on a clean face, where a film that grows is crowded and rough. Energies are electronic, with no zero-point energy unless they say so. The slab is Al48Ru36, with its lowest 48 atoms held, in a cell of 1.07 nm² by 27.5 Å, with a dipole correction. Its k-mesh is 2×2 shifted for structures and 3×3 for energies, which are extrapolated from a Gaussian smearing of 0.2 eV. Each energy had a search for lower electronic states. rev-vdW-DF2's also tested for a magnet, and the other methods have spin only where it found one. Wavenumbers are with the slab held still, so by the reduced mass the stretch of a bond to one of its atoms is too low, by up to about half where that atom is much the lighter. Reactants and products are each at their lowest found, and apart, from runs that aren't among those timed here. Atoms count as bonded within 1.22 times the sum of their covalent radii plus 0.1 Å, and hollows of different stacking aren't told apart.", "search": "The learned potential PET-MAD began 64 scans, and refined the lowest, which it also tried at 24 other places. Another learned potential climbed from 32 copies of the lowest tops. DFT tried 2 of the lowest paths, and a lower one may exist. Moves between sites and conformers are taken to be faster than the step. One calculator jumped between all these structures, which is the likely cause of any warning on its trajectory's energy.", "known_errors": ["Against 15 barriers of small molecules on Ru, Rh, Ir and NiAl, derived from measurements (three are those of functionals that match molecular beams, one of them RPBE), the mean absolute error was 0.41 eV (46% of the mean size) in rev-vdW-DF2, 0.50 (55%) in r²SCAN+rVV10, 0.35 (39%) in optB88-vdW and 0.16 (18%) in RPBE. On average rev-vdW-DF2 put the 7 from the gas 0.56 eV (77%) too low, the 5 splittings on the surface 0.29 eV (31%) too low and the 3 recombinations 0.28 eV (22%) too high. In rev-vdW-DF2, 29 differences between them of over 0.2 eV (0.87 on average) were 58% off, and 86% had the right sign. So rev-vdW-DF2 missed our pass mark (0.2 eV and 25%, with differences under 50% off and 85% right in sign). RPBE met it. Trends between faces are barely tested. No measured case had a halogen, a precursor or a large ligand, or was on Mo or a silicide.", "In all 26 whole reactions that were checked against tabulated enthalpies (of metal halides, carbonyls and RuO₄), all four methods put the way from the gaseous precursor to the film too far uphill, by a mean 1.6 to 1.9 eV a molecule (47% to 57% of the mean size). Their spread doesn't show this error, and how it's shared among the steps is unknown.", "A random 162 steps were searched again on PET-MAD alone, about three times as hard and from another seed. In rev-vdW-DF2 its top was over 0.1 eV lower (about 14% of a typical barrier) in 24, and that much higher in 11. Only 10 of the lower ones were converged saddles that lead to the products, and those were at most 0.5 eV lower.", "As a test of the program alone, VASP made r²SCAN+rVV10 single points on the same structures for 1099 steps of smaller fragments without spin. Its barriers differed from our DFT code's by a mean 0.004 eV (0.6% of their mean size), and by at most 0.03."], "outcome": "The top is a saddle that was converged on DFT's forces, with a negative curvature along its mode. DFT relaxations from its two sides gave the structures before and after it. Those could stop at 0.05 eV/Å, so either may be a shelf and no true minimum.", "top_above_the_reactants_eV": {"rev-vdW-DF2": 2.23, "r²SCAN+rVV10": 2.51, "optB88-vdW": 2.23, "RPBE": 1.84, "range": "0.67 eV, 30% of their mean size (0.28 eV without RPBE)"}, "reaction_energy_eV": {"rev-vdW-DF2": 1.98, "r²SCAN+rVV10": 2.43, "optB88-vdW": 2.04, "RPBE": 1.73, "range": "0.70 eV, 34% of their mean size (0.45 eV without RPBE)", "signs": "agree"}, "rates": {"about": "By transition-state theory, at kT/h over the highest in free energy of the top and the two sides, with no tunnelling, diffusion or count of equivalent paths. Where two fragments meet, a constant is per site, and is to be multiplied by both coverages. The adsorbate's atoms vibrate harmonically on a rigid slab, with imaginary modes and those under 50 cm⁻¹ raised to that, which understates the entropy of what is loosely bound.", "°C": [200, 300, 400], "forward": {"rev-vdW-DF2_zero_point_change_to_the_top_eV": -0.06, "rev-vdW-DF2_prefactor_over_the_top_at_300_°C_per_s": "2.3e+15", "log10_rate_constant_per_s": {"rev-vdW-DF2": [-7.9, -3.7, -0.8], "r²SCAN+rVV10": [-11.6, -7.1, -3.9], "optB88-vdW": [-7.9, -3.7, -1.0], "RPBE": [-4.2, -0.9, 1.4], "range": [7.4, 6.2, 5.3], "range_without_RPBE": [3.7, 3.4, 3.1]}}, "backward": {"rev-vdW-DF2_zero_point_change_to_the_top_eV": 0.0, "rev-vdW-DF2_prefactor_over_the_top_at_300_°C_per_s": "5.1e+14", "log10_rate_constant_per_s": {"rev-vdW-DF2": [12.0, 12.5, 12.9], "r²SCAN+rVV10": [13.0, 13.1, 13.1], "optB88-vdW": [12.6, 13.0, 13.1], "RPBE": [13.0, 13.1, 13.1], "range": [1.0, 0.6, 0.2], "range_without_RPBE": [1.0, 0.6, 0.2]}}}, "in_rev-vdW-DF2": {"apart": {"Al(acac)(CH3)*": "Al to 3 Al and 1 Ru; O to 1 Al (×2); C to 1 Al", "Al(CH3)*": "Al to 4 Al and 1 Ru; C to 1 Al", "acac*": "O to 1 Al (×2); C to 1 Al (×2)"}, "along_the_path": {"before": {"eV_against_the_top_on_the_structures_mesh": -2.21, "parting_Al1–O19_Å": 1.87, "bonded": "Al to 3 Al and 1 Ru; O to 1 Al (×2); C to 1 Al"}, "top": {"eV_against_the_top_on_the_structures_mesh": 0.0, "parting_Al1–O19_Å": 3.28, "bonded": "Al to 2 Al; O to 1 Al (×2)"}, "after": {"eV_against_the_top_on_the_structures_mesh": -0.29, "parting_Al1–O19_Å": 4.87, "bonded": "Al to 4 Al and 1 Ru; C to 1 Al; O to 1 Al (×2)"}}, "at_the_top": {"bonds_to_the_slab_Å": {"Al1–Al(s)": [2.52, 2.9], "O11–Al(s)": [1.84], "O19–Al(s)": [1.85]}, "own_bonds_Å": {"Al1–C2": 2.03, "C6–C10": 1.5, "C10–O11": 1.29, "C10–C12": 1.41, "C12–C14": 1.4, "C14–C15": 1.5, "C14–O19": 1.29}, "bader_charge_e": -1.44, "bader_charges_e": {"Al1": 0.47, "C2": -0.74, "C6": 0.01, "C10": 0.75, "O11": -1.36, "C12": -0.06, "C14": 0.74, "C15": 0.01, "O19": -1.36}, "work_function_eV": {"clean": 3.36, "with_it": 3.04}, "largest_move_of_a_slab_atom_Å": 0.18, "wavenumbers_cm-1": "38i 29 44 55 60 81 99 107 111 122 135 145 176 180 186 240 281 364 417 485 512 540 590 600 606 629 794 918 934 992 1004 1007 1012 1158 1188 1243 1335 1338 1369 1373 1383 1401 1407 1412 1433 1467 1510 2885 2899 2906 2950 2969 2979 2983 3042 3044 3099", "structure_Å": "Al1 0.00 0.00 2.25; C2 -1.01 -1.58 3.03; H3 -1.54 -1.16 3.91; H4 -1.75 -2.13 2.44; H5 -0.26 -2.30 3.40; C6 -5.07 -0.05 3.80; H7 -5.93 -0.23 3.13; H8 -4.64 -1.04 4.03; H9 -5.42 0.42 4.72; C10 -4.05 0.78 3.06; O11 -3.55 0.22 2.01; C12 -3.72 2.06 3.52; H13 -4.25 2.41 4.41; C14 -2.73 2.92 3.01; C15 -2.48 4.25 3.64; H16 -1.42 4.33 3.94; H17 -3.12 4.44 4.51; H18 -2.65 5.04 2.88; O19 -1.96 2.62 2.02; Al(s) 0.65 1.12 0.08; Al(s) -1.08 -1.47 -0.01; Al(s) -3.54 0.23 0.17; Al(s) -1.89 2.71 0.18"}}, "run_times": ["a search for a fragment's poses with the learned potential PET-MAD (103 atoms): 334 s on 16 vCPUs (AMD EPYC).", "a search for a step's saddles with the learned potential PET-MAD (103 atoms): 2,951 s on 16 vCPUs (AMD EPYC).", "rev-vdW-DF2 search for a saddle and its ends in our DFT code, with the learned potential PET-MAD choosing the steps, 2 runs (103 atoms): 1,564 to 1,959 s each on 16 vCPUs (AMD EPYC, Intel Xeon).", "rev-vdW-DF2 relaxation of a slab in our DFT code (84 atoms): 28 s on 16 vCPUs (AMD EPYC).", "rev-vdW-DF2 single point on a slab in our DFT code, with a search for lower electronic states, 3 runs (84 to 103 atoms): 16 to 375 s each on 16 vCPUs (AMD EPYC).", "r²SCAN+rVV10 single point on a slab in our DFT code, with a search for lower electronic states, 2 runs (84 to 103 atoms): 105 to 188 s each on 16 vCPUs (AMD EPYC).", "optB88-vdW single point on a slab in our DFT code, with a search for lower electronic states, 2 runs (84 to 103 atoms): 30 to 91 s each on 16 vCPUs (AMD EPYC).", "RPBE single point on a slab in our DFT code, with a search for lower electronic states, 2 runs (84 to 103 atoms): 25 to 44 s each on 16 vCPUs (AMD EPYC).", "searches for saddles and their ends with a learned potential, and not DFT (103 atoms): 26 s on one shared H100.", "rev-vdW-DF2 force constants of an adsorbate by finite differences in our DFT code, 4 runs (103 atoms): 443 to 1,472 s each on 16 vCPUs (AMD EPYC, Intel Xeon)."]}